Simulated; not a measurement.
{"material": "amorphous Ca₀.₅Si₀.₅O₁.₂₉N₀.₁₄ on 4H-SiC", "family": "amorphous insulators on GaN and silicon carbide", "design": {"channel": "4H-SiC", "host": "Si", "guest": "Ca", "share": 0.5, "nitrogen": 0.1}, "what": "one cell of amorphous Ca₀.₅Si₀.₅O₁.₂₉N₀.₁₄", "formula": "Ca24N6O63Si24", "method": "Quenched from the melt with the learned potential PET-MAD, which also gave the vibrations, and relaxed with its cell in r²SCAN (our DFT code). The gap with vibrations is from one snapshot, so its difference from the gap at rest is noisy. A gap is at Γ. It passes over one filled level for every 20 anions, and up to as many empty ones that are spread over fewer than ten atoms. The optical permittivity is from r²SCAN in VASP.", "check_against_measurements": {"summary": "Barriers for holes were compared with 18 photoemission values from three groups, mostly of simple oxides on GaN. A change of insulator within one group's values was 0.63 eV off, against 1.03 eV for predicting no change, but among the metal oxides alone it was hardly better than predicting no change. Barriers for electrons failed the same check (1.6 eV off, no better than no change), and oxynitrides, the interface's own dipole and the other properties are unchecked.", "properties": {"barrier for holes": {"bar": "missed, with an error in a change of 0.63 eV, where 0.5 was allowed and predicting no change gives 1.03", "least_change_taken_as_resolved": "0.65 eV"}}, "failed": {"barrier for electrons": "an error in a change of 1.63 eV, against a bar of 0.50 and 1.60 for predicting no change"}}, "known_limit": "Against 12 measured cases on GaN and SiC, ten of this method's conduction edges were within about 0.8 eV, as often high as low. MgO's was about 3 eV too low, and that of an oxide of Al and Ti 1.5 eV too high. So a change in the barrier for electrons between insulators was no better than predicting none.", "caveats": ["By our own rule, a cell is partly crystallised if its cations' strongest Bragg peak is over half a perfect crystal's. Glassy ones have 0.15 to 0.4 of it, and some lie between.", "The hybrid's gaps of these glasses can miss those of real films by about 2 eV either way. Silica's is 9.9 eV against a measured 8.9 (Afanas'ev and Stesmans, 2000), and MgO's barriers on GaN are 2.3 eV for holes and 0.1 for electrons, against a measured 1.2 and 2.8 (Supardan and colleagues, 2019)."], "quench_ps": 13.8, "partly_crystallised": false, "density_g_cm3": 2.479, "optical_permittivity_zz": 2.521, "gap_ev": {"r2scan": 4.217, "hse06": 5.084, "dielectric_dependent_pbe0": 7.08, "dielectric_dependent_pbe0_with_vibrations": 6.94}, "cations": {"Ca": {"anions_around": 5.5, "median_bond_angstrom": 2.364}, "Si": {"anions_around": 4.0, "median_bond_angstrom": 1.646}}, "largest_force_left_ev_angstrom": 0.032, "structure_from_learned_potential": {"lattice_angstrom": [[12.224, 0.0, 0.0], [0.0, 12.224, 0.0], [0.0, 0.0, 12.224]], "sites_fractional": [["O", 0.3977, 0.7621, 0.9935], ["O", 0.4316, 0.3697, 0.8309], ["O", 0.531, 0.1107, 0.2143], ["O", 0.3623, 0.6464, 0.4365], ["N", 0.8984, 0.3389, 0.4372], ["O", 0.701, 0.2759, 0.3417], ["O", 0.9908, 0.8867, 0.0691], ["Si", 0.7441, 0.8292, 0.2545], ["Si", 0.2249, 0.2543, 0.2964], ["O", 0.8122, 0.9334, 0.2129], ["O", 0.7861, 0.4069, 0.8034], ["N", 0.5726, 0.0212, 0.6796], ["O", 0.3577, 0.2376, 0.6574], ["O", 0.7481, 0.1163, 0.7881], ["Ca", 0.8599, 0.9741, 0.7193], ["O", 0.7806, 0.706, 0.2213], ["Si", 0.6264, 0.0644, 0.7984], ["Ca", 0.5209, 0.7249, 0.1326], ["Si", 0.889, 0.1613, 0.0495], ["Si", 0.7896, 0.3723, 0.361], ["O", 0.7547, 0.1578, 0.0603], ["Si", 0.6123, 0.4811, 0.5158], ["Si", 0.093, 0.8177, 0.1193], ["Ca", 0.802, 0.2967, 0.6183], ["Si", 0.0155, 0.2731, 0.4357], ["Si", 0.6783, 0.6196, 0.9549], ["Ca", 0.3861, 0.491, 0.3237], ["O", 0.8229, 0.4299, 0.2415], ["O", 0.7346, 0.0193, 0.5197], ["Ca", 0.6652, 0.0023, 0.1038], ["Ca", 0.8924, 0.5956, 0.1243], ["Ca", 0.7373, 0.2628, 0.9032], ["O", 0.1096, 0.8553, 0.2423], ["O", 0.8296, 0.8411, 0.5865], ["Si", 0.0439, 0.1948, 0.6581], ["Si", 0.0059, 0.0392, 0.4865], ["Ca", 0.6455, 0.2519, 0.1755], ["O", 0.9597, 0.2668, 0.7278], ["N", 0.6545, 0.4426, 0.6402], ["O", 0.5084, 0.4085, 0.477], ["Si", 0.6838, 0.8616, 0.9004], ["O", 0.3224, 0.934, 0.4037], ["Ca", 0.5215, 0.3084, 0.6654], ["N", 0.9911, 0.0746, 0.6156], ["O", 0.1171, 0.9768, 0.444], ["Ca", 0.362, 0.1224, 0.1453], ["O", 0.2342, 0.1189, 0.3212], ["O", 0.9103, 0.2822, 0.9966], ["O", 0.916, 0.9573, 0.4297], ["Si", 0.2366, 0.0301, 0.4226], ["Ca", 0.5208, 0.2372, 0.3952], ["Ca", 0.421, 0.9425, 0.5787], ["Ca", 0.6729, 0.5543, 0.2577], ["O", 0.7877, 0.8949, 0.9851], ["O", 0.2012, 0.8285, 0.0459], ["O", 0.2136, 0.2568, 0.1648], ["O", 0.0371, 0.5754, 0.8519], ["Si", 0.479, 0.2791, 0.9131], ["O", 0.0589, 0.6872, 0.1129], ["O", 0.4065, 0.4712, 0.0456], ["Ca", 0.26, 0.3619, 0.0281], ["Si", 0.4893, 0.684, 0.4345], ["O", 0.2592, 0.5578, 0.7943], ["O", 0.9253, 0.0617, 0.9669], ["O", 0.555, 0.189, 0.842], ["O", 0.6417, 0.2083, 0.5695], ["Ca", 0.9649, 0.3933, 0.8596], ["Ca", 0.2637, 0.3726, 0.7349], ["O", 0.8101, 0.6199, 0.9611], ["O", 0.1096, 0.31, 0.3431], ["O", 0.5252, 0.0587, 0.4686], ["O", 0.6195, 0.8552, 0.2102], ["O", 0.2075, 0.5708, 0.9996], ["Si", 0.2789, 0.1328, 0.6609], ["O", 0.7949, 0.6061, 0.7012], ["Ca", 0.9774, 0.9948, 0.2504], ["O", 0.6322, 0.7497, 0.9597], ["Si", 0.62, 0.0776, 0.5617], ["O", 0.9508, 0.1536, 0.164], ["O", 0.1657, 0.1828, 0.7173], ["Si", 0.7194, 0.5065, 0.7435], ["O", 0.153, 0.3985, 0.8817], ["O", 0.2678, 0.0959, 0.5328], ["O", 0.0582, 0.4828, 0.1242], ["Si", 0.3319, 0.8492, 0.0686], ["O", 0.0008, 0.1429, 0.4007], ["Si", 0.1584, 0.5349, 0.8764], ["O", 0.634, 0.5664, 0.8367], ["O", 0.5092, 0.8079, 0.4768], ["Ca", 0.4993, 0.9395, 0.325], ["O", 0.233, 0.5939, 0.218], ["Si", 0.8018, 0.9108, 0.4805], ["O", 0.3722, 0.8294, 0.1949], ["O", 0.0805, 0.2739, 0.5522], ["N", 0.6127, 0.5588, 0.0602], ["O", 0.5709, 0.3356, 0.0003], ["O", 0.543, 0.4098, 0.2048], ["O", 0.9551, 0.8789, 0.8512], ["Ca", 0.3985, 0.5994, 0.9089], ["Ca", 0.6875, 0.7379, 0.6273], ["Si", 0.5318, 0.4492, 0.0784], ["Ca", 0.2571, 0.7625, 0.3241], ["O", 0.3529, 0.9767, 0.0397], ["Ca", 0.9034, 0.7004, 0.8152], ["O", 0.3857, 0.2132, 0.979], ["N", 0.6007, 0.9742, 0.9036], ["Si", 0.1459, 0.5815, 0.1214], ["O", 0.5767, 0.6129, 0.5158], ["O", 0.7142, 0.4721, 0.424], ["O", 0.3214, 0.0257, 0.7232], ["Si", 0.9175, 0.9285, 0.965], ["Ca", 0.9883, 0.3315, 0.1887], ["O", 0.7344, 0.8266, 0.7853], ["O", 0.7376, 0.8377, 0.3908], ["Ca", 0.4097, 0.0275, 0.8808], ["O", 0.3361, 0.3093, 0.3373], ["O", 0.525, 0.6474, 0.3095]]}, "structure_after_r2scan": {"lattice_angstrom": [[12.226, 0.262, -0.084], [0.262, 11.997, -0.258], [-0.084, -0.258, 12.468]], "sites_fractional": [["O", 0.3994, 0.753, 0.9767], ["O", 0.4273, 0.371, 0.8361], ["O", 0.5285, 0.1122, 0.2183], ["O", 0.3681, 0.6685, 0.4235], ["N", 0.8914, 0.334, 0.4445], ["O", 0.6901, 0.2592, 0.3611], ["O", 0.9812, 0.8372, 0.0481], ["Si", 0.747, 0.8327, 0.2448], ["Si", 0.2203, 0.2593, 0.3005], ["O", 0.8111, 0.9363, 0.2035], ["O", 0.7783, 0.4026, 0.7975], ["N", 0.5904, 0.0081, 0.6738], ["O", 0.3529, 0.2475, 0.6525], ["O", 0.7506, 0.1012, 0.8023], ["Ca", 0.8614, 0.973, 0.711], ["O", 0.7904, 0.707, 0.211], ["Si", 0.6269, 0.0568, 0.7975], ["Ca", 0.5175, 0.7217, 0.1289], ["Si", 0.8842, 0.1631, 0.0562], ["Si", 0.7774, 0.3564, 0.3712], ["O", 0.7508, 0.1552, 0.0575], ["Si", 0.6047, 0.4819, 0.5143], ["Si", 0.1023, 0.8324, 0.1087], ["Ca", 0.804, 0.3036, 0.6214], ["Si", 0.0119, 0.268, 0.439], ["Si", 0.676, 0.6165, 0.9529], ["Ca", 0.3919, 0.492, 0.3254], ["O", 0.8001, 0.3944, 0.2479], ["O", 0.747, 0.0237, 0.5149], ["Ca", 0.6572, 0.0027, 0.0966], ["Ca", 0.9158, 0.6561, 0.0885], ["Ca", 0.734, 0.2602, 0.9025], ["O", 0.1174, 0.9183, 0.2062], ["O", 0.8283, 0.8336, 0.577], ["Si", 0.0461, 0.1918, 0.6566], ["Si", 0.016, 0.0281, 0.4856], ["Ca", 0.6565, 0.2546, 0.1874], ["O", 0.9623, 0.2674, 0.7287], ["N", 0.6422, 0.4465, 0.6381], ["O", 0.5025, 0.4108, 0.4718], ["Si", 0.6803, 0.8565, 0.8968], ["O", 0.337, 0.9374, 0.3891], ["Ca", 0.5175, 0.3123, 0.6689], ["N", 0.9989, 0.0674, 0.6129], ["O", 0.1314, 0.9668, 0.4406], ["Ca", 0.3578, 0.1177, 0.1463], ["O", 0.2336, 0.1231, 0.3251], ["O", 0.904, 0.2752, 0.9913], ["O", 0.9281, 0.9424, 0.4292], ["Si", 0.2437, 0.0304, 0.4173], ["Ca", 0.5091, 0.2348, 0.3913], ["Ca", 0.4314, 0.9491, 0.5737], ["Ca", 0.6903, 0.5541, 0.2519], ["O", 0.7845, 0.8915, 0.98], ["O", 0.1957, 0.827, 0.0194], ["O", 0.2116, 0.2609, 0.1711], ["O", 0.0273, 0.5824, 0.8814], ["Si", 0.4779, 0.2769, 0.9136], ["O", 0.098, 0.7094, 0.1636], ["O", 0.4108, 0.4771, 0.0441], ["Ca", 0.265, 0.3676, 0.0426], ["Si", 0.4969, 0.694, 0.4273], ["O", 0.2453, 0.556, 0.8155], ["O", 0.9367, 0.0467, 0.9991], ["O", 0.5517, 0.1851, 0.8361], ["O", 0.6515, 0.2075, 0.5944], ["Ca", 0.9568, 0.3929, 0.869], ["Ca", 0.2519, 0.3715, 0.75], ["O", 0.8075, 0.6148, 0.9486], ["O", 0.1005, 0.3095, 0.3487], ["O", 0.5336, 0.0677, 0.475], ["O", 0.6205, 0.8561, 0.2019], ["O", 0.1991, 0.5668, 0.023], ["Si", 0.2844, 0.1373, 0.6568], ["O", 0.7852, 0.6018, 0.6996], ["Ca", 0.9649, 0.0156, 0.2519], ["O", 0.631, 0.7504, 0.96], ["Si", 0.6313, 0.0779, 0.5666], ["O", 0.9356, 0.1755, 0.1745], ["O", 0.1691, 0.1829, 0.7151], ["Si", 0.7096, 0.5064, 0.7415], ["O", 0.1466, 0.397, 0.8994], ["O", 0.2742, 0.0913, 0.5317], ["O", 0.0373, 0.5092, 0.1392], ["Si", 0.3264, 0.8394, 0.0512], ["O", 0.0035, 0.1335, 0.4039], ["Si", 0.1505, 0.5358, 0.9006], ["O", 0.6241, 0.5647, 0.8368], ["O", 0.5266, 0.8171, 0.4742], ["Ca", 0.5184, 0.9469, 0.3308], ["O", 0.2393, 0.5567, 0.2332], ["Si", 0.8095, 0.907, 0.4744], ["O", 0.3542, 0.8087, 0.1753], ["O", 0.0779, 0.2691, 0.5535], ["N", 0.6188, 0.5559, 0.057], ["O", 0.5718, 0.3314, 0.9984], ["O", 0.5473, 0.4145, 0.201], ["O", 0.9482, 0.8815, 0.8438], ["Ca", 0.4097, 0.5832, 0.8957], ["Ca", 0.6809, 0.7453, 0.6215], ["Si", 0.5361, 0.45, 0.0769], ["Ca", 0.2541, 0.7733, 0.3145], ["O", 0.3526, 0.9695, 0.0369], ["Ca", 0.8959, 0.6977, 0.8061], ["O", 0.3881, 0.2128, 0.9793], ["N", 0.5941, 0.9712, 0.8986], ["Si", 0.1473, 0.5794, 0.1454], ["O", 0.5701, 0.6172, 0.5151], ["O", 0.7063, 0.4693, 0.4254], ["O", 0.3372, 0.0336, 0.7186], ["Si", 0.9136, 0.9188, 0.9625], ["Ca", 0.9776, 0.3518, 0.1998], ["O", 0.7325, 0.8171, 0.7843], ["O", 0.742, 0.8454, 0.3782], ["Ca", 0.4057, 0.0248, 0.8833], ["O", 0.33, 0.3141, 0.3433], ["O", 0.5392, 0.6541, 0.3071]]}, "run_times": ["r²SCAN and HSE06 on the channel's crystal in our DFT code (8 atoms): 8 s on 16 vCPUs (Intel Xeon).", "melt, quench and vibrations of the glass with PET-MAD, 6 runs (117 atoms): 1,883 to 2,246 s each on 4 vCPUs (AMD EPYC).", "r²SCAN relaxation of the glass in our DFT code, 6 runs (117 atoms): 267 to 986 s each on 16 vCPUs (Intel Xeon).", "levels of the glass in our DFT code, once with HSE06 and twice with dielectric-dependent PBE0, 6 runs (117 atoms): 389 to 621 s each on 16 vCPUs (Intel Xeon).", "melt and quench of the insulator on the channel with PET-MAD, 10 runs (291 atoms): 505 to 1,709 s each on 16 vCPUs (AMD EPYC, Intel Xeon).", "r²SCAN relaxation of the stack in our DFT code, 10 runs (387 atoms): 194 to 575 s each on 16 vCPUs (Intel Xeon)."]}